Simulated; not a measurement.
{"formula": "Rb3LaY2Te6", "space_group": "C2/m", "property": "Bader charges", "method": {"name": "r²SCAN+rVV10, with Bader's analysis of the density", "program": "our DFT code", "known_error": "In our tests on over 100 crystals, our DFT code's and VASP's mean charges of an element differed by 0.01 e in the median, and by about 0.3 e at most, in perchlorates, where our DFT code's match a calculation with all the electrons."}, "notes": ["A Bader charge is not an oxidation state: in a salt it's usually smaller, and in an alloy it also counts how the atoms share the space.", "Our own script averages the atoms' charges, and gives any maximum of the density on a bond between two like atoms of a non-metal or metalloid to those atoms.", "The values leave out spin–orbit coupling.", "The remaining notes are on the crystal's structure and ground state.", "The gap in r²SCAN+rVV10 is typically 20 to 30% too narrow, by our tests.", "With spin–orbit coupling a gap in r²SCAN+rVV10 is usually too narrow, so it needn't be nearer the real one than the gap without."], "values": {"mean_charges_e": {"Rb": 0.78, "La": 1.76, "Y": 1.89, "Te": -1.31}, "mean_basin_volumes_Å3": {"Rb": 29.9, "La": 23.6, "Y": 16.8, "Te": 51.6}}, "structure": {"cell": {"a": 7.904, "b": 13.691, "c": 8.835, "beta": 107.38}, "sites": [["Rb", "2a", 0, 0, 0], ["Rb", "4g", 0, 0.3368, 0], ["La", "2d", 0, 0.5, 0.5], ["Y", "4h", 0, 0.1671, 0.5], ["Te", "4i", 0.2234, 0, 0.7036], ["Te", "8j", 0.2407, 0.3278, 0.7051]], "relaxed_in": "r²SCAN+rVV10", "starting_structure": "a calculated one from the Alexandria database"}, "ground_state": {"method": "r²SCAN+rVV10", "program": "our DFT code", "energy_above_hull_meV_per_atom": 4, "magnetic_order": "none"}, "run_times": {"this_property": ["Our DFT code, r²SCAN+rVV10 single point with Bader charges (12 atoms, 100 k-points): 15 s on 16 vCPUs (Intel Xeon)."]}}